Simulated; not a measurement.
{"formula": "PtCuZn6", "space_group": "R-3m", "property": "electric field gradients and quadrupole couplings", "method": {"name": "r²SCAN", "program": "dft", "known_error": "In our tests on 74 crystals, 83 quadrupole couplings of various elements lay typically 10% from the measured ones, and within 25% four times in five, though small ones can be far off."}, "notes": ["Spin–orbit coupling is left out, which can move the gradients at and beside Pt. In our tests it moved some heavy elements' by next to nothing, and Bi's in Bi₂Se₃ by over half."], "caution": "Some of these results are doubtful; see the notes after them.", "structure": {"cell": {"a": 4.254, "c": 20.839}, "sites": [["Pt", "3a", 0, 0, 0], ["Cu", "3b", 0, 0, 0.5], ["Zn", "6c", 0, 0, 0.1276], ["Zn", "6c", 0, 0, 0.2508], ["Zn", "6c", 0, 0, 0.3779]], "relaxed_in": "r²SCAN", "starting_structure": "a calculated one from the Alexandria database"}, "values": {"sites": null}, "ground_state": {"method": "r²SCAN", "program": "dft", "energy_above_hull_meV_per_atom": 86, "magnetic_order": "none"}, "notes_on_the_results": {"notes": ["The gradients are for atoms at rest. Vzz is the tensor's principal value of largest size, in 10²¹ V/m², and η its asymmetry. A site's number counts its element's sites in the structure's order. None is given as a value, since a gradient at Pt didn't settle.", "The gradient at Pt didn't settle, since its Vzz of about +0.54 changes by 0.17 on a coarser mesh of k-points.", "Vzz at other sites: Cu −0.42, Zn1 −1.73, Zn2 −0.14, Zn3 +1.59. Vzz at Zn2 is unsure, since it changes much with the k-points.", "At another element's site that isn't called unsure, a coarser mesh of k-points may change the gradient by up to a quarter, or by 0.04 × 10²¹ V/m² where it is small."]}, "run_times": {"this_property": ["r²SCAN single point with electric field gradients (8 atoms, 4,000 k-points, 800 eV cutoff): 29 s on 16 vCPUs (AMD EPYC).", "r²SCAN single point with electric field gradients (8 atoms, 1,728 k-points, 800 eV cutoff): 2.1 min on 4 vCPUs (Intel Xeon).", "Together these used 16 vCPU-minutes."]}}